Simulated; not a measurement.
{"formula": "Sr2Mo2O5N", "space_group": "Pmmm", "property": "altermagnetism and spin splitting", "method": {"name": "r²SCAN+U (U = 2.7 eV on Mo)", "program": "dft", "known_error": "Its classing of a given order agreed with a second analysis for all 137 antiferromagnets in our tests, so it is as sure as the calculated order and structure."}, "notes": ["These values belong to the calculated collinear order, which may well not be the real one, and another order would have others.", "In the calculated order, spins are parallel out to 3.99 Å, and opposed in all of the Mo1–Mo1 pairs at 4.06 Å and in all of the Mo2–Mo2 pairs at 4.06 Å. An element's sites are numbered as they come in the structure. The real crystal's pattern can be another.", "The remaining notes are on the crystal's structure and ground state.", "r²SCAN+U can choose the wrong magnetic order, or give one to a crystal that really has none."], "caution": "The crystal's structure or ground state is in some doubt; see the notes after the results.", "values": {"is_altermagnet": false, "largest_spin_moment_within_a_sphere_μB": 0.97}, "structure": {"cell": {"a": 3.941, "b": 4.059, "c": 7.982}, "sites": [["Sr", "2q", 0, 0, 0.257], ["Mo", "1f", 0.5, 0.5, 0], ["Mo", "1h", 0.5, 0.5, 0.5], ["O", "1b", 0.5, 0, 0], ["O", "1d", 0.5, 0, 0.5], ["O", "1e", 0, 0.5, 0], ["O", "2t", 0.5, 0.5, 0.2482], ["N", "1g", 0, 0.5, 0.5]], "relaxed_in": "r²SCAN+U (U = 2.7 eV on Mo)", "starting_structure": "a calculated one from the Open Quantum Materials Database"}, "ground_state": {"method": "r²SCAN+U", "program": "dft", "energy_above_hull_meV_per_atom": 60, "magnetic_order": "antiferromagnetic"}, "notes_on_the_results": {"notes": ["It isn't an altermagnet, since a translation takes one spin's atoms to the other's, which makes the two spins' bands the same at every k-point. None of the orders that were searched is one.", "The remaining notes are on the crystal's structure and ground state.", "Another structure of this formula, one from OQMD in space group P4/mmm, lies 52 meV per atom below the crystal.", "The crystal comes out as a metal with its U, which suits insulators: a U favours moments, and an order of charges or orbitals that would open a gap can be missed."]}}